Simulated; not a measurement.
{"formula": "Sr3Co2TiO9", "space_group": "C2", "property": "electric field gradients and quadrupole couplings", "method": {"name": "r²SCAN+U (U = 2.3 eV on Co and 1.4 eV on Ti)", "program": "dft", "known_error": "In our tests on 74 crystals, none a known magnet or with a U, 83 quadrupole couplings lay typically 10% from the measured ones, but small ones can be far off, and in four salts with nearly degenerate d orbitals Fe's Mössbauer splittings were mostly 1.6 to 3 times too large."}, "notes": ["The gradients are for atoms at rest. Vzz is the tensor's principal value of largest size. A coupling is the size of eQVzz/h, for the isotope's tabulated quadrupole moment Q (Stone, IAEA, INDC(NDS)-0833, 2021). A site's number counts its element's sites in the structure's order.", "The gradients are those of the magnetic state, whose order, uneven filling of the orbitals or slight distortion can give a site a gradient or an asymmetry that the structure's symmetry forbids. Where it makes a site's atoms differ, the largest is given. An NQR line leaves out the hyperfine field of that order, which would split it.", "The remaining notes are on the crystal's structure and ground state.", "r²SCAN+U can choose the wrong magnetic order, or give one to a crystal that really has none.", "With a U, an order of the d orbitals can distort a crystal far more than it really does."], "caution": "Some of these results are doubtful; see the notes after them.", "structure": {"cell": {"a": 9.523, "b": 5.466, "c": 6.691, "beta": 91}, "sites": [["Sr", "2a", 0, 0, 0], ["Sr", "4c", 0.1655, 0.4964, 0.3301], ["Co", "4c", 0.1671, 0.4962, 0.8332], ["Ti", "2b", 0, 0.0031, 0.5], ["O", "2a", 0, 0.5157, 0], ["O", "4c", 0.0845, 0.2282, 0.6697], ["O", "4c", 0.0913, 0.7212, 0.6675], ["O", "4c", 0.1626, 0.9815, 0.3317], ["O", "4c", 0.2448, 0.2803, 0.0006]], "relaxed_in": "r²SCAN+U (U = 2.3 eV on Co and 1.4 eV on Ti)", "starting_structure": "a calculated one from the Alexandria database"}, "values": {"sites": {"Sr1": {"Vzz_1e21_V_per_m2": 1.38, "asymmetry": 0.69, "isotope": "87Sr", "quadrupole_coupling_size_MHz": 10.1, "highest_NQR_line_MHz": 1.62}, "Sr2": {"Vzz_1e21_V_per_m2": -1.98, "asymmetry": 0.94, "isotope": "87Sr", "quadrupole_coupling_size_MHz": 14.6, "highest_NQR_line_MHz": 2.25}, "Co": {"Vzz_1e21_V_per_m2": 11.1, "asymmetry": 0.04, "Vzz_axis": "towards a neighbouring O", "isotope": "59Co", "quadrupole_coupling_size_MHz": 113, "highest_NQR_line_MHz": 24.2}, "Ti": {"Vzz_1e21_V_per_m2": -1.7, "asymmetry": 0.84, "isotope": "49Ti", "quadrupole_coupling_size_MHz": 10.2, "highest_NQR_line_MHz": 2.01}, "O1": {"Vzz_1e21_V_per_m2": 17.2, "asymmetry": 0.02, "isotope": "17O", "quadrupole_coupling_size_MHz": 10.7, "highest_NQR_line_MHz": 3.2}, "O2": {"Vzz_1e21_V_per_m2": 5.92, "asymmetry": 0.23, "isotope": "17O", "quadrupole_coupling_size_MHz": 3.66, "highest_NQR_line_MHz": 1.09}, "O3": {"Vzz_1e21_V_per_m2": 7.31, "asymmetry": 0.22, "isotope": "17O", "quadrupole_coupling_size_MHz": 4.52, "highest_NQR_line_MHz": 1.34}, "O4": {"Vzz_1e21_V_per_m2": 7.77, "asymmetry": 0.07, "isotope": "17O", "quadrupole_coupling_size_MHz": 4.81, "highest_NQR_line_MHz": 1.44}, "O5": {"Vzz_1e21_V_per_m2": 12.1, "asymmetry": 0.2, "isotope": "17O", "quadrupole_coupling_size_MHz": 7.5, "highest_NQR_line_MHz": 2.23}}}, "ground_state": {"method": "r²SCAN+U", "program": "dft", "energy_above_hull_meV_per_atom": 50, "magnetic_order": "ferromagnetic"}, "notes_on_the_results": {"notes": ["Among the atoms of Co, Vzz lies along 2 different directions.", "By Löwdin's projections, Co's d orbitals hold 6.93 electrons, and dxy + dx²−y² − (dxz + dyz)/2 − dz² is +0.66, with z along the axis of Vzz. These counts move charge from anions to cations, so they compare only between sites with like neighbours, and to about 0.03 electron. A positive imbalance makes Vzz more positive, but uneven p orbitals, which aren't counted, often outweigh it.", "At Sr1, Sr2, Ti, O1, O2, O3, O4 and O5, a coarser mesh of k-points may change the gradient by up to a quarter, or by 0.04 × 10²¹ V/m² where it is small.", "Where the asymmetry is near 1, Vzz's sign and axis say little.", "The remaining notes are on the crystal's structure and ground state.", "The crystal's relaxation began in space group P-3m1 with 15 atoms in the primitive cell, and didn't keep that symmetry.", "The electrons with a U may settle in several states, and this is the lowest that a search found in this cell.", "The crystal comes out as a metal with its U, which suits insulators: a U favours moments, and an order of charges or orbitals that would open a gap can be missed."]}, "run_times": {"this_property": ["r²SCAN+U single point with electric field gradients, 2 runs (15 atoms, spin-polarised): 68 s (486 k-points) and 2.9 min (1,152 k-points) on 16 vCPUs (AMD EPYC).", "r²SCAN+U single point (15 atoms, 486 k-points, spin-polarised): 84 s on 16 vCPUs (AMD EPYC).", "Together these used 87 vCPU-minutes."]}}